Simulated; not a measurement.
{"formula": "RhCu4Zn", "space_group": "C2/m", "property": "plasma frequency and Fermi velocity", "method": {"name": "r²SCAN", "program": "The DFT code and BoltzTraP2 26.3.1", "known_error": "In our tests on 28 metals, its plasma frequencies missed the measured ones by 13% in the median and were mostly too high, most of all in the magnets Fe and FeSn, at 1.7 and 2.6 times the measured."}, "notes": ["BoltzTraP2 interpolated the bands from 6343 irreducible k-points. The sums over the Fermi surface are at 300 K, without spin–orbit coupling. The plasma frequency is Drude's, unscreened. All electrons are taken to have one mean free path λ, which isn't calculated. Correlations that make electrons heavier are left out."], "values": {"plasma_frequency_eV": 5.34, "rms_fermi_velocity_1e5_m_per_s": 6.03, "resistivity_times_mean_free_path_1e-16_ohm_m2": 11.1, "lowest_plasma_frequency_eV": 4.85, "highest_plasma_frequency_eV": 6.11, "resistivity_times_mean_free_path_along_best_axis_1e-16_ohm_m2": 8.74, "resistivity_times_mean_free_path_along_worst_axis_1e-16_ohm_m2": 14.1}, "structure": {"cell": {"a": 7.994, "b": 3.741, "c": 5.103, "beta": 106.67}, "sites": [["Rh", "2a", 0, 0, 0], ["Cu", "4i", 0.3295, 0, 0.666], ["Cu", "4i", 0.3333, 0, 0.1694], ["Zn", "2c", 0, 0, 0.5]], "relaxed_in": "r²SCAN", "starting_structure": "a calculated one from the Alexandria database"}, "ground_state": {"method": "r²SCAN", "program": "dft", "energy_above_hull_meV_per_atom": 55, "magnetic_order": "none"}, "notes_on_the_results": {"notes": ["The plasma frequency is 6.11 eV at 11° from [10−1], 4.97 along b and 4.85 at 15° from [101], with a root mean square of 5.34. On their own k-mesh, these sums have 0.37 states per eV and atom at the Fermi level.", "The resistivity times λ is 8.74 × 10⁻¹⁶ Ω m² at 10° from [10−1], 11.8 along b and 14.1 at 16° from [101], with a harmonic mean of 11.1."]}, "run_times": {"this_property": ["r²SCAN single point with band energies (6 atoms, 672 k-points, bands at 262 k-points): 21 s on 4 vCPUs (AMD EPYC).", "r²SCAN single point with band energies, 11 runs (6 atoms, 672 k-points): from 9 s (bands at 853 k-points) to 15 s (bands at 1,268 k-points) on 16 vCPUs (AMD EPYC), summing to 2.1 min.", "BoltzTraP2, band interpolation and Boltzmann transport, 3 runs (6 atoms, 4 bands): from 11 s (262 irreducible k-points) to 31 s (2,018 irreducible k-points) on 4 vCPUs (AMD EPYC), summing to 56 s.", "BoltzTraP2, band interpolation and Boltzmann transport (6 atoms, 4 bands, 6,343 irreducible k-points): 1.8 min on 32 vCPUs (AMD EPYC).", "Together these used 96 vCPU-minutes."]}}